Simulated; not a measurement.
{"formula": "SmCrTeO6", "space_group": "P-31c", "property": "magnetic ordering temperature, exchange couplings and magnons", "method": {"name": "r²SCAN+U (U = 1 eV on Cr) fit to collinear orders' energies, with a classical Monte Carlo", "program": "Our DFT code and UppASD 6.0.2", "known_error": "On oxides and fluorides with a U it was mostly too low, and came within a quarter of the measured ordering temperature for 7 of 9 in our first test but only 1 of 11 in a second, where it gave 0.1 to 2 times the measured one, and it was far too high for a ferromagnetic iodide."}, "notes": ["These values belong to the calculated collinear order, which may well not be the real one, and another order would have others.", "The couplings are from the energies of collinear orders, with the relaxed crystal held. 10 runs were made, in cells of up to 36 atoms. The k-meshes have 24 to 48 points.", "The model leaves out anisotropy, which can hold a collinear order against a small gain.", "The Curie–Weiss temperature is much rougher than an ordering temperature, and can have the wrong sign where couplings compete.", "A coupling's neighbours are the number of such pairs that an atom of its first site has, on average.", "With the same couplings, quantum spins S would have mean-field and Curie–Weiss temperatures (S + 1)/S times as large as these classical ones.", "With a U the couplings and magnons may still be too strong. Classical spins order too low, which can hide that in the temperature.", "The values leave out spin–orbit coupling.", "The remaining notes are on the crystal's structure and ground state.", "Sm is calculated as trivalent, with its 4f electrons held in the core, so their moment and levels are left out. Its PAW file is pslibrary's, regenerated with an added f projector that was set by agreement with VASP.", "Sm's empty 4f level may really lie below the conduction band, and narrow the gap.", "In our tests on oxides, the gap in r²SCAN with a U missed measured ones by 0.5 eV on average, and was about as often too wide as too narrow.", "The ground state's values with spin–orbit coupling are our DFT code's without it, plus the changes that VASP finds in r²SCAN+U, since our DFT code can't add it with our PAW files that hold 4f electrons in the core.", "r²SCAN+U can choose the wrong magnetic order, or give one to a crystal that really has none."], "caution": "Some of these results are doubtful; see the notes after them.", "values": {"neel_temperature_without_4f_moments_K": null, "mean_field_temperature_without_4f_moments_K": null, "curie_weiss_temperature_without_4f_moments_K": -29, "model_keeps_the_order": false, "magnon_bandwidth_meV": null, "mean_spins_with_what_they_induce_μB": {"Cr": 3.0}, "chief_couplings": [{"pair": "Cr–Cr", "distance_Å": 5.14, "neighbours": 6, "spins": "67% opposed", "J_meV": -1.26}, {"pair": "Cr–Cr", "distance_Å": 5.82, "neighbours": 6, "spins": "33% opposed", "J_meV": 0.03}, {"pair": "Cr–Cr", "distance_Å": 7.77, "neighbours": 6, "spins": "opposed", "J_meV": -0.01}]}, "structure": {"cell": {"a": 5.144, "c": 10.007}, "sites": [["Sm", "2b", 0, 0, 0], ["Cr", "2c", "1/3", "2/3", 0.25], ["Te", "2d", "2/3", "1/3", 0.25], ["O", "12i", 0.009, 0.3702, 0.6427]], "relaxed_in": "r²SCAN+U (U = 1 eV on Cr)", "starting_structure": "a calculated one from the Materials Project"}, "ground_state": {"method": "r²SCAN+U", "program": "our DFT code", "energy_above_hull_meV_per_atom": 0, "magnetic_order_without_4f_moments": "antiferromagnetic"}, "notes_on_the_results": {"notes": ["They are fitted to E = −Σ J e·e over pairs of unit vectors, so a positive J favours parallel spins. There are 3 couplings, out to 7.8 Å, which take in those of longer bonds. The fit misses the energies by 0.00 meV per spin, where those energies span 5.2 meV per spin. The 4f spins of Sm are left out, since those electrons are held in the core. So these results are for the other spins alone. In the real crystal the 4f spins couple to those, which can change the order, its temperature and its magnons, most where the other spins' own couplings are weak.", "All of one atom's couplings add up to: Cr +2.64 meV. In such a sum each counts as positive where it favours this order. In the model, parallel spins lie 5.0 meV per spin above this order, with the structure held.", "Cooled in UppASD, the model ends in a spiral or canted state, 0.58 meV per spin below this order. That gain is 30.4% of the cooled state's energy. In that state the Cr–Cr pairs at 5.14 Å that are parallel in this order have a mean cosine of −0.50, and the Cr–Cr pairs at 5.14 Å that are opposed in this order have a mean cosine of −0.50.", "In a classical Monte Carlo (UppASD) the cooled state orders at 2.6 K, against 15 K in mean field. Since that state isn't the collinear order that was calculated, neither of its temperatures is given as a value. In two directions or three the order has next to no stiffness against a slow twist, since its couplings are weak there, or cancel. The Monte Carlo's figure then rests on what little holds the order together, and on the shape of the sample that was simulated, so it isn't given as a value. Whether and where the real crystal orders would also depend on quantum fluctuations and on the anisotropy, which is left out."]}, "run_times": {"this_property": ["Our DFT code, r²SCAN+U single point, 8 runs (36 atoms, spin-polarised): from 12 s (48 k-points) to 29 s (24 k-points) on 16 vCPUs (AMD EPYC), summing to 2.3 min.", "Our DFT code, r²SCAN+U single point, 2 runs (18 atoms, 48 k-points, spin-polarised): 13 to 20 s each on 4 vCPUs (AMD EPYC).", "UppASD, classical Heisenberg Monte Carlo temperature scan with the model's ground state (4 spins and 36 couplings per cell, supercells of some thousands of spins): 33 s on 16 vCPUs (Intel Xeon).", "Together these used 47 vCPU-minutes."]}}